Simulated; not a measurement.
{"formula": "Ti2Co2Ga", "space_group": "Immm", "property": "plasma frequency and Fermi velocity", "method": {"name": "r²SCAN", "program": "The DFT code and BoltzTraP2 26.3.1", "known_error": "In our tests on 28 metals, its plasma frequencies missed the measured ones by 13% in the median and were mostly too high, most of all in the magnets Fe and FeSn, at 1.7 and 2.6 times the measured."}, "notes": ["BoltzTraP2 interpolated the bands from 476 irreducible k-points. The sums over the Fermi surface are at 300 K, without spin–orbit coupling. The plasma frequency is Drude's, unscreened. All electrons are taken to have one mean free path λ, which isn't calculated. Correlations that make electrons heavier are left out.", "The remaining notes are on the crystal's structure and ground state.", "r²SCAN puts the magnetic metals Cr, Fe and Co too low in energy beside many of their compounds, so one that has been made can seem unstable, most of all where that element is among its competing phases."], "values": {"plasma_frequency_eV": 3.39, "rms_fermi_velocity_1e5_m_per_s": 3.19, "resistivity_times_mean_free_path_1e-16_ohm_m2": 15.4, "lowest_plasma_frequency_eV": 2.71, "highest_plasma_frequency_eV": 3.98, "resistivity_times_mean_free_path_along_best_axis_1e-16_ohm_m2": 12.4, "resistivity_times_mean_free_path_along_worst_axis_1e-16_ohm_m2": 20.1}, "structure": {"cell": {"a": 4.028, "b": 4.977, "c": 6.732}, "sites": [["Ti", "4i", 0, 0, 0.2964], ["Co", "4g", 0, 0.2692, 0], ["Ga", "2b", 0, 0.5, 0.5]], "relaxed_in": "r²SCAN", "starting_structure": "a calculated one from the Alexandria database"}, "ground_state": {"method": "r²SCAN", "program": "dft", "energy_above_hull_meV_per_atom": 147, "magnetic_order": "none"}, "notes_on_the_results": {"notes": ["The plasma frequency is 3.98 eV along a, 3.36 along c and 2.71 along b, with a root mean square of 3.39. On their own k-mesh, these sums have 0.59 states per eV and atom at the Fermi level.", "The resistivity times λ is 12.4 × 10⁻¹⁶ Ω m² along a, 15.6 along c and 20.1 along b, with a harmonic mean of 15.4."]}, "run_times": {"this_property": ["r²SCAN single point with band energies, 3 runs (5 atoms, 640 k-points): from 16 s (bands at 188 k-points) to 24 s (bands at 476 k-points) on 4 vCPUs (AMD EPYC), summing to 58 s.", "BoltzTraP2, band interpolation and Boltzmann transport, 2 runs (5 atoms, 4 bands): 5 s (188 irreducible k-points) and 6 s (476 irreducible k-points) on 4 vCPUs (AMD EPYC).", "Together these used 4.6 vCPU-minutes."]}}